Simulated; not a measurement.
{"formula": "AlCrO3", "space_group": "R-3", "property": "magnetic ground state among collinear orders", "method": {"name": "r²SCAN+U (U = 1 eV on Cr)", "program": "dft", "known_error": "On oxides and halides with a U in our tests, it told rightly whether a magnet has a net moment or is an antiferromagnet in 158 of 184, missed measured ordered moments by 0.3 μB on average, and gave an order to 10 of 11 that really have none. Its competing phases and elements may have used one too. Put on one zero, their energies agreed within 0.13 meV per atom in nine of ten, but about one magnetic run in fifty ended in another state."}, "notes": ["The moments are spins alone, and a site's is that within a sphere whose radius is about 0.4 of its atom's shortest bond.", "In our tests on oxides, the gap in r²SCAN with a U missed measured ones by 0.5 eV on average, and was about as often too wide as too narrow."], "caution": "Some of these results are doubtful; see the notes after them.", "values": {"magnetic_order": "antiferromagnetic", "kind_of_order_is_decided_in_this_method": true, "net_moment_μB_per_formula_unit": 0.0, "site_moments_μB": {"Cr": [2.41, -2.41]}, "list_of_orders": [{"order": "the ground state's order (spins opposed in all of the Cr–Cr pairs at 2.85 Å and none at 4.02 Å)", "energy_meV_per_magnetic_atom": -70}, {"order": "spins opposed in all of the Cr–Cr pairs at 2.85 Å and all at 4.02 Å", "energy_meV_per_magnetic_atom": -68}, {"order": "spins opposed in 2/3 of the Cr–Cr pairs at 2.85 Å and all at 4.02 Å", "energy_meV_per_magnetic_atom": -46}, {"order": "spins opposed in 2/3 of the Cr–Cr pairs at 2.85 Å and none at 4.02 Å", "energy_meV_per_magnetic_atom": -45}, {"order": "parallel spins", "energy_meV_per_magnetic_atom": 0}]}, "structure": {"cell": {"a": 4.856, "c": 13.397}, "sites": [["Cr", "6c", 0, 0, 0.1521], ["Al", "6c", 0, 0, 0.351], ["O", "18f", 0.0102, 0.3104, 0.2533]], "relaxed_in": "r²SCAN+U (U = 1 eV on Cr)", "starting_structure": "a guess, made by putting other elements into a known structure and scaling its cell"}, "ground_state": {"method": "r²SCAN+U", "program": "dft", "energy_above_hull_meV_per_atom": 12}, "notes_on_the_results": {"notes": ["By their coarse meshes of k-points, the list's energies can be several meV off.", "Spins are opposed in all of the Cr–Cr pairs at 2.83 Å and in none at 4.08 Å.", "This is the lowest state found from nine collinear starts. The list's distances and energies, per Cr, are from rougher runs with fewer k-points, on the structure relaxed from parallel spins. With the two compared states relaxed and with the full k-points, this state lies 76 meV per Cr below parallel spins. The list leaves out further states, from −24 up."]}}